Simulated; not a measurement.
{"formula": "Rb4Ge(P2S6)2", "space_group": "C2/c", "property": "the gap in a hybrid whose exact exchange follows the crystal's screening at every distance", "method": {"name": "a range-separated dielectric-dependent hybrid, starting from the crystal as relaxed in r²SCAN+rVV10", "program": "dft", "run_in": "DD-RSH-CAM with spin–orbit coupling", "in_general": "DD-RSH-CAM (Chen et al., 2018, Phys. Rev. Materials 2, 073803) has full exact exchange at short range, and at long range a share 1/ε∞, by r²SCAN. Elements beyond Ni bring spin–orbit coupling, except beside some lanthanides. Zero-point motion is omitted. On 37 semiconductors without O or Cu, at measured cells, its mean error was 0.16 eV, and plain HSE06's 0.22. Many oxides' gaps are 0.5 to 1 eV too wide. The DFT code gives the permittivity, the screening and the levels. Our own scripts fit the range, and find the band edges, taking levels between the k-mesh's points from a like hybrid of shorter range."}, "values": {"band_gap_by_DD-RSH-CAM_in_eV": 4.27, "excess_of_the_least_direct_gap_over_the_band_gap_by_DD-RSH-CAM_in_eV": 0.06, "electronic_permittivity_by_r²SCAN": 3.99, "inverse_range_of_the_screening_in_Å⁻¹": 1.21}, "structure": {"cell": {"a": 12.175, "b": 7.989, "c": 23.532, "beta": 100.16}, "sites": [["Rb", "8f", 0.0913, 0.0756, 0.1874], ["Rb", "8f", 0.1873, 0.4783, 0.5479], ["Ge", "4e", 0, 0.5268, 0.25], ["P", "8f", 0.0913, 0.2959, 0.8726], ["P", "8f", 0.1483, 0.4357, 0.3843], ["S", "8f", 0.0442, 0.2997, 0.4204], ["S", "8f", 0.0693, 0.3414, 0.6809], ["S", "8f", 0.0705, 0.2141, 0.9484], ["S", "8f", 0.1425, 0.3686, 0.2936], ["S", "8f", 0.1843, 0.1656, 0.8267], ["S", "8f", 0.1938, 0.0624, 0.5779]], "relaxed_in": "r²SCAN+rVV10", "starting_structure": "a measured one from the Crystallography Open Database"}, "notes_on_the_results": {"notes": ["The DFT code calculated the crystal as relaxed in r²SCAN+rVV10, with no atom moved, and made its orbitals self-consistent in the dielectric-dependent hybrid DD-RSH-CAM. Here its share of exact exchange falls from 100% at short range to 25.1% at long range, and the rest is PBE's. The share is half way down when two electrons are 0.39 Å apart.", "The share at long range is the inverse of the electronic permittivity, which by perturbation theory in r²SCAN is 3.99, the mean of the principal values 3.68, 3.91 and 4.37.", "The inverse range, μ = 1.21 Å⁻¹, is fitted to the screening, as calculated at 2504 wavevectors in the random-phase approximation on r²SCAN's bands.", "Band gap in DD-RSH-CAM, with spin–orbit coupling: 4.27 eV, indirect, from the zone-boundary point k = (0.5, 0.5, −0.5) to a point near k = (0, 0.17, 0). The least direct gap is 4.32 eV, at Γ. Without the coupling the band gap is the same. Here k is in the reciprocal axes of the conventional cell."]}, "run_times": {"this_calculation": ["r²SCAN DFPT permittivity and Born charges with their ground state (42 atoms, 15 k-points, further k-points of its own for the field's response): 6.2 min on 16 vCPUs (Intel Xeon).", "RPA@r²SCAN dielectric matrix at one q-point with its ground state (42 atoms, 2 k-points, 4,699 empty bands, 100 eV screening cutoff): 58 min on 16 vCPUs (Intel Xeon).", "DD-RSH-CAM single point (42 atoms, 9 k-points): 8.0 min on 32 vCPUs (Intel Xeon).", "DD-RSH-CAM's screened stand-in single point with band energies (42 atoms, 9 k-points, bands at 7 k-points): 6.8 min on 32 vCPUs (AMD EPYC).", "r²SCAN+SOC single point with band energies (42 atoms, 9 k-points, with a search for the band edges over many further k-points): 3.1 min on 16 vCPUs (Intel Xeon).", "DD-RSH-CAM+SOC single point (42 atoms, 9 k-points): 75 min on 32 vCPUs (Intel Xeon).", "DD-RSH-CAM's screened stand-in+SOC single point with band energies (42 atoms, 9 k-points, bands at 4 k-points): 84 min on 32 vCPUs (AMD EPYC).", "Together these used 110 vCPU-hours."]}}